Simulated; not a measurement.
{"formula": "La2Co2Ni", "space_group": "C2/m", "property": "orbital make-up of the electronic states", "method": {"name": "r²SCAN, with Löwdin's projections of the states", "program": "our DFT code", "known_error": "In our tests on 61 crystals, our DFT code and VASP agreed within 0.05 eV on a centre and 1 point on a share nine times in ten, but another choice of orbitals often changes a share by 10 to 60% of itself, and typically moves a centre by 0.1 eV, or by 0.3 for an early metal's d and 0.7 for a metal's p."}, "notes": ["Our DFT code projects the states on free atoms' orbitals, made orthogonal by Löwdin's method, and our own script averages over energy, so counts and shares are approximate.", "A shell's centre is the mean energy of the middle 80% of its filled states, over all its element's atoms, and its marks are the means around their 10% and 90% points. Its count includes its share of the bonds, so a formally empty shell has one too.", "Energies are from the Fermi level, and states are counted down to −12 eV, or −17 for La 5d. A shell may have gaps between its marks, so its centre is a mean and needn't be a level. Weight in a distant band can pull a mark far out, and the centre too.", "Densities of states are of both spins, and are converged to about 5%, except beside narrow peaks and in dips. Those at the Fermi level are averaged over about 0.1 eV, so beside a steep edge they take in its tail.", "The rest of the states lies in shells that aren't named, such as most elements' outer s, or in no orbital, as between the atoms. Most metals' empty p shells aren't projected on, so their neighbours' counts and shares take in part of that weight.", "The d shell of La is wide enough to take in part of the neighbours' states, so its weight in the filled states and at the Fermi level can be too high.", "The f shell of La is empty in the free atom, so its count is mixed in from other states, and its weight in the filled states and at the Fermi level depends much on the projection.", "The remaining notes are on the crystal's structure and ground state.", "r²SCAN puts the magnetic metals Cr, Fe and Co too low in energy beside many of their compounds, so one that has been made can seem unstable, most of all where that element is among its competing phases.", "r²SCAN can give a metal moments that are too large, or that the real one lacks, and can choose the wrong order."], "caution": "The crystal's structure or ground state is in some doubt; see the notes after the results.", "structure": {"cell": {"a": 10.147, "b": 4.727, "c": 9.12, "beta": 116.54}, "sites": [["La", "4i", 0.3069, 0, 0.3987], ["La", "4i", 0.3189, 0, 0.9138], ["Co", "8j", 0.0014, 0.2469, 0.7383], ["Ni", "2a", 0, 0, 0], ["Ni", "2c", 0, 0, 0.5]], "relaxed_in": "r²SCAN", "starting_structure": "a guess, made by putting other elements into a known structure and scaling its cell"}, "values": {"filled_shells": {"La 5d": {"electrons_per_atom": 2.5, "centre_eV": -2.17, "lower_mark_eV": -4.2, "upper_mark_eV": -0.5}, "La 4f": {"electrons_per_atom": 0.2, "centre_eV": -1.58, "lower_mark_eV": -3.2, "upper_mark_eV": -0.3}, "Ni 3d": {"electrons_per_atom": 8.8, "centre_eV": -2.08, "lower_mark_eV": -3.2, "upper_mark_eV": -1.0}, "Co 3d": {"electrons_per_atom": 7.8, "centre_eV": -2.16, "lower_mark_eV": -3.7, "upper_mark_eV": -0.7}}, "states_at_the_fermi_level_per_eV_per_atom": 0.64, "mean_states_per_eV_per_atom_in_ranges_from_the_fermi_level": {"−1.5 to 0 eV": 1.16, "−0.3 to 0 eV": 0.62, "0 to 0.3 eV": 0.79, "0 to 1.5 eV": 1.03}, "shares_at_the_fermi_level_percent": {"La 5d": 33, "Co 3d": 31, "Ni 3d": 15, "La 4f": 5, "the rest": 16}, "states_at_the_fermi_level_per_eV_per_atom_of_its_element": {"La 5d": 0.53, "La 4f": 0.076, "Ni 3d": 0.48, "Co 3d": 0.5}}, "ground_state": {"method": "r²SCAN", "program": "our DFT code", "energy_above_hull_meV_per_atom": 68, "magnetic_order": "antiferromagnetic"}, "notes_on_the_results": {"notes": ["Within 1.5 eV of the Fermi level the density of states, per eV and atom and averaged over about 0.1 eV, is highest (1.85) at −0.85 eV. Within 1.5 eV of the Fermi level it is lowest (0.61) at −0.30 eV.", "The remaining notes are on the crystal's structure and ground state.", "The crystal's relaxation began in space group Immm with 5 atoms in the primitive cell, and didn't keep that symmetry.", "The pattern of the opposed spins is in doubt, since the order that was lowest in rougher runs seems to lack a change of structure by which the ground state gained."]}, "run_times": {"this_property": ["Our DFT code, r²SCAN single point with density of states (20 atoms, 256 k-points, 1,575-point k-mesh for the density of states, spin-polarised): 12 min on 16 vCPUs (Intel Xeon)."]}}